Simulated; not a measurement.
{"material": "Sr₀.₅Pb₀.₅Zr₀.₂₅Ti₀.₇₅O₃/KSbO₃ on PbSnO₃(001)", "family": "junctions of perovskite oxides", "design": {"substrate": "PbSnO3", "face": "001", "first": "Sr0.5Pb0.5Zr0.25Ti0.75O3", "second": "KSbO3"}, "method": "PAW at 520 eV. Each layer is relaxed in r²SCAN as a strained bulk crystal. Its band edges are those of a dielectric-dependent hybrid, which is PBE0 with its share of exact exchange set once to the inverse of the layer's electronic permittivity in r²SCAN. r²SCAN adds the shifts from a finer k-mesh and from spin–orbit coupling. The potentials at the atoms of an r²SCAN superlattice line up the two layers, whose middles are held while the interfaces relax, and the barriers are the mean of its two interfaces'.", "check_against_measurements": {"summary": "The barrier for holes was compared with five measured junctions (Schafranek et al., 2011; Treske et al., 2015; Baniecki et al., 2017; Kim et al., 2019; Hoffmann et al., 2026), which are too few for a verdict. Two of the five are photoemission values that their authors think 0.3 and 0.4 eV too small, and two more junctions were left out since laboratories disagree. Its mean error was 0.58 eV in a value, more than the measured values' mean size of 0.34 eV, and 0.43 eV in a change between two junctions, which beats predicting no change (0.73 eV) only through one of the five. Two barriers calculated as 1.1 eV were measured as 0.16 and 0.30 eV, and one calculated as −0.54 eV as 0.15 eV. HSE06, which hadn't been chosen beforehand, did better on the same five, with 0.37 eV in a value and 0.16 eV in a change. The barrier for electrons did worse than predicting no change, with a mean error of 1.2 eV on six junctions, whose values were derived from valence offsets and gaps, or from tunnelling fits that their authors call underestimates (Kim et al., 2017 and 2019; Cho et al., 2021). Alloys and the gaps are unchecked.", "properties": {"barrier for holes": {"bar": "missed, with too few cases, an error in a change of 0.43 eV, against a bar of 0.35 and 0.73 for predicting no change, and an error in a value of 0.58 eV, against a bar of 0.17", "least_change_taken_as_resolved": "0.75 eV"}}, "failed": {"barrier for electrons": "an error in a change of 0.83 eV, against a bar of 0.13 and 0.27 for predicting no change"}}, "no_result": "A layer has next to no gap in r²SCAN, so it has no permittivity to set the hybrid by.", "run_times": ["r²SCAN relaxation of a strained layer in the DFT code, 4 runs (20 atoms): 17 to 104 s each on 16 vCPUs (AMD EPYC, Intel Xeon).", "r²SCAN bands and permittivity of a strained layer in the DFT code (20 atoms): 155 s on 16 vCPUs (Intel Xeon).", "r²SCAN bands and permittivity of a strained layer in the DFT code, with no result: 15 s on 16 vCPUs (Intel Xeon).", "r²SCAN relaxation of the superlattice (120 atoms): 620 s on 16 vCPUs (Intel Xeon)."]}